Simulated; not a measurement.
{"formula": "CrMoO4", "space_group": "Cmmm", "property": "dielectric response", "method": {"name": "PBEsol+U (U = 2.8 eV on Cr and 4.38 eV on Mo) perturbation theory, at 0 K", "program": "dft", "known_error": "In our tests of PBEsol on magnetic insulators, nearly all with a U, the electronic permittivity was typically 17% above the measured one (17 crystals, whose mean errors ran from 5 to 40%), and the static one typically 15% off, mostly too high, and at worst by about 43% (19, many measured at room temperature), but no tested crystal had a moment on a 4d or 5d metal."}, "notes": ["The remaining notes are on the crystal's structure and ground state.", "The gap in r²SCAN+U may be too narrow, but a U on Mo or W can also open a gap in a crystal that is really a metal.", "r²SCAN+U can choose the wrong magnetic order, or give one to a crystal that really has none."], "caution": "The crystal's structure or ground state is in some doubt; see the notes after the results.", "structure": {"cell": {"a": 6.363, "b": 6.484, "c": 3.079}, "sites": [["Cr", "2a", 0, 0, 0], ["Mo", "2c", 0.5, 0, 0.5], ["O", "4h", 0.1997, 0, 0.5], ["O", "4i", 0, 0.3033, 0]], "relaxed_in": "r²SCAN+U (U = 1 eV on Cr and 2.7 eV on Mo)", "starting_structure": "a calculated one from the Materials Project"}, "values": {"static_permittivity": null, "electronic_permittivity": null, "ionic_permittivity": null, "refractive_index": null, "principal_refractive_indices": null, "birefringence": null, "reflectance_below_the_gap": null, "electronic_polarisability_Å3_per_formula_unit": null, "static_permittivity_tensor": null, "electronic_permittivity_tensor": null, "born_charges_e": null, "infrared_active_frequencies_cm-1": null, "permittivity_that_each_adds": null, "other_optical_frequencies_cm-1": null, "highest_polar_longitudinal_frequency_cm-1": null}, "ground_state": {"method": "r²SCAN+U", "program": "dft", "energy_above_hull_meV_per_atom": 0, "magnetic_order": "ferromagnetic"}, "notes_on_the_results": {"notes": ["No permittivity is given. In r²SCAN+U the gap is under 0.3 eV, so the crystal was relaxed again in PBEsol+U, with a U of 2.8 eV on Cr and 4.38 eV on Mo. These results are for that crystal, and the structure that is given is the one from which it began. The new cell is 0.6% smaller, and its gap on the k-mesh is 0.03 eV. In PBEsol+U the crystal has no gap, so it screens a steady field completely.", "The remaining notes are on the crystal's structure and ground state.", "A U works against bonds between atoms of Mo or W, and favours moments in their place. In this crystal, atoms of Mo or W have moments, and their polyhedra share edges or faces. Not all such neighbours really bond. But if these do, their moments, their couplings and the gap may be false, and a form with shorter bonds may be more stable. An oxide may also seem much more stable than it is: of 36 with such moments, the U lowered the energy above the hull in 28, and by over 100 meV per atom in 11."]}, "run_times": {"this_property": ["PBEsol+U single point, 13 runs (6 atoms, spin-polarised): from 4 s (72 k-points, light settings) to 16 s (1,440 k-points) on 4 vCPUs (AMD EPYC), summing to 81 s.", "PBEsol+U search for the lowest filling of the orbitals, 2 runs (6 atoms, 54 k-points, spin-polarised, light settings): 3 to 14 s each on 4 vCPUs (AMD EPYC).", "PBEsol+U relaxation (6 atoms, 576 k-points, spin-polarised, 6 steps): 16 s on 4 vCPUs (AMD EPYC).", "PBEsol+U single point with band energies, 3 runs (6 atoms, 1,440 k-points, spin-polarised): from 13 s (bands at 526 k-points) to 15 s (bands at 878 k-points) on 16 vCPUs (AMD EPYC), summing to 42 s.", "PBEsol+U single point with band energies, 2 runs (6 atoms, 1,440 k-points, spin-polarised): 14 s (bands at 29 k-points) and 15 s (bands at 3 k-points) on 4 vCPUs (AMD EPYC).", "Together these used 21 vCPU-minutes."]}}